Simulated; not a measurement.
{"formula": "LaFe3", "space_group": "R-3m", "property": "magnetic ground state among collinear orders", "method": {"name": "r²SCAN", "program": "dft", "known_error": "On metals of V to Ni other than oxides and halides in our tests, it told rightly whether a magnet has a net moment or is an antiferromagnet in 82 of 96, made strong magnets' net moments 14% too large on average, and gave moments to 13 of 22 that have no magnetic order. Its competing phases and elements may have used any of our builds. Put on one zero, their energies agreed within 0.13 meV per atom in nine of ten, but about one magnetic run in fifty ended in another state."}, "notes": ["The moments are spins alone, and a site's is that within a sphere whose radius is about 0.4 of its atom's shortest bond.", "A label such as La1 counts that element's sites, in the structure's order.", "Moments that are too large can reverse the polarisation's sign, as they do in iron.", "r²SCAN puts the magnetic metals Cr, Fe and Co too low in energy beside many of their compounds, so one that has been made can seem unstable, most of all where that element is among its competing phases.", "In our tests r²SCAN made most magnetic metals' net moments too large, a few by over half. A weak moment can be several times too large, and even a large one may not be real."], "caution": "Some of these results are doubtful; see the notes after them.", "structure": {"cell": {"a": 5.288, "c": 25.091}, "sites": [["La", "3a", 0, 0, 0], ["La", "6c", 0, 0, 0.1418], ["Fe", "3b", 0, 0, 0.5], ["Fe", "6c", 0, 0, 0.3323], ["Fe", "18h", 0.1621, 0.8379, 0.4129]], "relaxed_in": "r²SCAN", "starting_structure": "a calculated one from the Alexandria database"}, "values": {"magnetic_order": "ferromagnetic", "kind_of_order_is_decided_in_this_method": true, "net_moment_μB_per_formula_unit": 6.86, "magnetisation_T": 1.18, "site_moments_μB": {"La1": -0.36, "La2": -0.45, "Fe1": 2.68, "Fe2": 2.81, "Fe3": 2.72}, "spin_polarisation_at_fermi_level_percent": -49, "list_of_orders": [{"order": "parallel spins", "energy_meV_per_magnetic_atom": 0}, {"order": "spins opposed in none of the Fe2–Fe3 pairs at 2.51 Å, all of the Fe1–Fe3 pairs at 2.64 Å and all of the Fe1–Fe2 pairs at 4.21 Å", "energy_meV_per_magnetic_atom": 101}, {"order": "spins opposed in half of the Fe2–Fe3 pairs at 2.51 Å, none of the Fe1–Fe3 pairs at 2.64 Å and none of the Fe1–Fe2 pairs at 4.21 Å", "energy_meV_per_magnetic_atom": 102}, {"order": "spins opposed in all of the Fe2–Fe3 pairs at 2.51 Å, none of the Fe1–Fe3 pairs at 2.64 Å and all of the Fe1–Fe2 pairs at 4.21 Å", "energy_meV_per_magnetic_atom": 217}]}, "ground_state": {"method": "r²SCAN", "program": "dft", "energy_above_hull_meV_per_atom": 160}, "notes_on_the_results": {"notes": ["By their coarse meshes of k-points, the list's energies can be several meV off.", "The polarisation is averaged over about 0.1 eV, and is negative since it favours the minority spin.", "The opposed moments on La are too small to count in the order's name, and over 0.5 μB they would make it ferrimagnetic.", "This is the lowest state found from 14 collinear starts. The list's distances and energies, per Fe, are from rougher runs with fewer k-points, on the structure relaxed from parallel spins. With the two compared states relaxed and with the full k-points, the best other state (spins opposed in half of the Fe2–Fe3 pairs at 2.51 Å, none of Fe1–Fe3 at 2.64 Å and none of Fe1–Fe2 at 4.21 Å) lies 88 meV per Fe higher. The list leaves out further states, from +118 up."]}}